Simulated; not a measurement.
{"formula": "Ca3Rh2Ge3O12", "space_group": "Ia-3d", "property": "relaxed structure and formation energy", "method": {"name": "r²SCAN", "program": "dft", "known_error": "On oxides and halides in our tests, it missed measured formation enthalpies by 0.07 eV per atom and volumes by 1% on average. Its competing phases and elements may have used any of our builds. Put on one zero, their energies agreed within 0.13 meV per atom in nine of ten, but about one magnetic run in fifty ended in another state."}, "notes": ["A learned potential took the relaxation's first steps, and DFT finished it. No distortion of lower symmetry was looked for, except any that an order of spins or orbitals brings, so the crystal may be unstable against one.", "The hull is built from a list of measured and predicted phases of these elements, in the same method. Most of those were relaxed by a learned potential and then loosely by DFT, which in a few left the potential's cell as it was.", "In our tests the cohesive energies of 22 transition metals missed by 0.4 eV per atom on average, and a compound carries its elements' errors in proportion.", "The formation energy is relative to fcc Ca, fcc Rh, diamond Ge and O₂ molecules.", "Our list of phases has no other structure of this formula, so none was compared.", "The relaxed crystal is itself among the listed phases, one from the Materials Project.", "In our tests on compounds of Rh, Ir, Pd, Pt or Au with oxygen or a halogen, the gap in r²SCAN was typically 30 to 50% narrower than HSE06's, which may itself be too wide."], "values": {"formation_energy_eV_per_atom": -2.151, "energy_above_hull_meV_per_atom": 0, "cohesive_energy_eV_per_atom": 5.29, "band_gap_eV": 2.13, "gap_is_direct": true, "least_direct_gap_eV": 2.13, "density_g_per_cm3": 5.18, "volume_Å3_per_atom": 11.8, "magnetic_order": "none", "dimensions_of_bonding": 3, "is_polar": false, "nearest_neighbours_Å": {"Ge–O": 1.77, "Rh–O": 2.05, "Ca–O": 2.39}, "neighbours": {"Ca": "8 O (4 at 2.39 and 4 at 2.49 Å)", "Rh": "6 O at 2.05 Å [RhO₆ octahedron]", "Ge": "4 O at 1.77 Å [GeO₄ tetrahedron, angles 101 to 114°]", "O": "1 Ge at 1.77 Å, 1 Rh at 2.05 Å (Ge–O–Rh 129°) and 2 Ca at 2.39 and 2.49 Å"}, "shortest_distances_of_other_pairs_Å": {"Ca–Ge": 3.09, "Ca–Rh": 3.45, "Rh–Ge": 3.45, "Ca–Ca": 3.78, "Ge–Ge": 3.78}, "lowest_mixture_of_other_formulas": [{"formula": "CaGe2O5", "space_group": "Pbam", "share_of_atoms": 0.4, "formation_energy_eV_per_atom": -2.285, "structure_is_from": "the Materials Project"}, {"formula": "CaRh2O4", "space_group": "Pnma", "share_of_atoms": 0.35, "formation_energy_eV_per_atom": -1.662, "structure_is_from": "the Materials Project"}, {"formula": "CaGeO3", "space_group": "I4_1/a", "share_of_atoms": 0.25, "formation_energy_eV_per_atom": -2.536, "structure_is_from": "the Materials Project"}], "energy_above_that_mixture_meV_per_atom": -22}, "structure": {"cell": {"a": 12.36}, "sites": [["Ca", "24c", 0.125, 0, 0.25], ["Rh", "16a", 0, 0, 0], ["Ge", "24d", 0.375, 0, 0.25], ["O", "96h", 0.0338, 0.0532, 0.6536]], "relaxed_in": "r²SCAN", "before_relaxation": {"source": "a calculated one from the Materials Project", "space_group": "Ia-3d", "cell": {"a": 12.517}, "sites": [["Ca", "24c", 0.125, 0, 0.25], ["Rh", "16a", 0, 0, 0], ["Ge", "24d", 0.375, 0, 0.25], ["O", "96h", 0.0332, 0.0529, 0.6538]]}}, "notes_on_the_results": {"notes": ["Through its 8 O, Ca shares edges with 4 Ca, 4 Rh and 2 Ge, and corners with 4 Ge. Through its 6 O, Rh shares edges with 6 Ca, and corners with 6 Ge. Through its 4 O, Ge shares edges with 2 Ca, and corners with 4 Ca and 4 Rh.", "The CaGe₂O₅ in the mixture lies 2 meV per atom below a measured form, which is in space group P-1 (COD 8103645).", "No moments survive from a start with parallel spins.", "The band gap is direct, at Γ."]}, "run_times": {"relaxation_and_ground_state": ["The learned potential PET-MAD, first guess at the structure, which DFT may not use (80 atoms): 11 s on 4 vCPUs (Intel Xeon).", "r²SCAN single point, 2 runs (80 atoms): 74 s (3×3×3 k-mesh, spin-polarised) and 2.2 min (4×4×4 k-mesh) on 4 vCPUs (Intel Xeon).", "r²SCAN relaxation (80 atoms, 3×3×3 k-mesh, 5 steps): 42 s on 4 vCPUs (AMD EPYC).", "r²SCAN single point with band energies, 3 runs (80 atoms, 3×3×3 k-mesh): from 27 s (bands at 2 k-points) to 65 s (bands at 8 k-points) on 4 vCPUs, summing to 2.4 min.", "Together these used 27 vCPU-minutes."]}}